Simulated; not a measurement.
{"formula": "Pd2ZnIn", "space_group": "Fm-3m", "property": "orbital make-up of the electronic states", "method": {"name": "r²SCAN, with Löwdin's projections of the states", "program": "our DFT code", "known_error": "In our tests on 61 crystals, our DFT code and VASP agreed within 0.05 eV on a centre and 1 point on a share nine times in ten, but another choice of orbitals often changes a share by 10 to 60% of itself, and typically moves a centre by 0.1 eV, or by 0.3 for an early metal's d and 0.7 for a metal's p."}, "notes": ["Our DFT code projects the states on free atoms' orbitals, made orthogonal by Löwdin's method, and our own script averages over energy, so counts and shares are approximate.", "A shell's centre is the mean energy of the middle 80% of its filled states, over all its element's atoms, and its marks are the means around their 10% and 90% points. Its count includes its share of the bonds, so a formally empty shell has one too.", "In our tests against measurement (in arXiv:1505.05245 and arXiv:2007.11150), r²SCAN put the d states of Zn and Cd 1.6 to 3.2 eV too high.", "Energies are from the Fermi level, and states are counted down to −12 eV, or −17 for Zn 3d, In 5s and In 5p. A shell may have gaps between its marks, so its centre is a mean and needn't be a level. Weight in a distant band can pull a mark far out, and the centre too.", "Densities of states are of both spins, and are converged to about 5%, except beside narrow peaks and in dips. Those at the Fermi level are averaged over about 0.1 eV, so beside a steep edge they take in its tail.", "The rest of the states lies in shells that aren't named, such as most elements' outer s, or in no orbital, as between the atoms. Most metals' empty p shells aren't projected on, so their neighbours' counts and shares take in part of that weight.", "These states are calculated without spin–orbit coupling, which would split In 5p."], "structure": {"cell": {"a": 6.316}, "sites": [["Pd", "8c", 0.25, 0.25, 0.25], ["Zn", "4a", 0, 0, 0], ["In", "4b", 0.5, 0.5, 0.5]], "relaxed_in": "r²SCAN", "starting_structure": "a calculated one from the Alexandria database"}, "values": {"filled_shells": {"Pd 4d": {"electrons_per_atom": 9.5, "centre_eV": -3.3, "lower_mark_eV": -5.0, "upper_mark_eV": -2.0}, "Zn 3d": {"electrons_per_atom": 10.0, "centre_eV": -7.57, "lower_mark_eV": -7.7, "upper_mark_eV": -7.1}, "In 5s": {"electrons_per_atom": 1.2, "centre_eV": -6.64, "lower_mark_eV": -8.7, "upper_mark_eV": -2.0}, "In 5p": {"electrons_per_atom": 2.5, "centre_eV": -3.64, "lower_mark_eV": -7.0, "upper_mark_eV": -0.5}}, "states_at_the_fermi_level_per_eV_per_atom": 0.34, "mean_states_per_eV_per_atom_in_ranges_from_the_fermi_level": {"−1.5 to 0 eV": 0.32, "−0.3 to 0 eV": 0.37, "0 to 0.3 eV": 0.32, "0 to 1.5 eV": 0.28}, "shares_at_the_fermi_level_percent": {"In 5p": 37, "Pd 4d": 34, "In 5s": 5, "Zn 3d": 1, "the rest": 23}, "states_at_the_fermi_level_per_eV_per_atom_of_its_element": {"Pd 4d": 0.23, "Zn 3d": 0.007, "In 5s": 0.074, "In 5p": 0.49}}, "ground_state": {"method": "r²SCAN", "program": "our DFT code", "energy_above_hull_meV_per_atom": 27, "magnetic_order": "none"}, "notes_on_the_results": {"notes": ["Within 1.5 eV of the Fermi level the density of states, per eV and atom and averaged over about 0.1 eV, is highest (0.55) at −0.70 eV. It stays above half of that from −0.88 to +0.72 eV. Within 1.5 eV of the Fermi level it is lowest (0.15) at −1.20 eV."]}, "run_times": {"this_property": ["Our DFT code, r²SCAN single point with density of states (4 atoms, 10×10×10 k-mesh, 18×18×18 k-mesh for the density of states): 11 s on 4 vCPUs (AMD EPYC)."]}}